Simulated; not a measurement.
{"formula": "BaCaAu2", "space_group": "P4/mmm", "property": "plasma frequency and Fermi velocity", "method": {"name": "r²SCAN", "program": "The DFT code and BoltzTraP2 26.3.1", "known_error": "In our tests on 28 metals, its plasma frequencies missed the measured ones by 13% in the median and were mostly too high, most of all in the magnets Fe and FeSn, at 1.7 and 2.6 times the measured."}, "notes": ["BoltzTraP2 interpolated the bands from 450 irreducible k-points. The sums over the Fermi surface are at 300 K, without spin–orbit coupling. The plasma frequency is Drude's, unscreened. All electrons are taken to have one mean free path λ, which isn't calculated. Correlations that make electrons heavier are left out."], "values": {"plasma_frequency_eV": 4.74, "rms_fermi_velocity_1e5_m_per_s": 6.03, "resistivity_times_mean_free_path_1e-16_ohm_m2": 14.1, "lowest_plasma_frequency_eV": 4.69, "highest_plasma_frequency_eV": 4.83, "resistivity_times_mean_free_path_along_best_axis_1e-16_ohm_m2": 14.0, "resistivity_times_mean_free_path_along_worst_axis_1e-16_ohm_m2": 14.3}, "structure": {"cell": {"a": 3.824, "c": 7.498}, "sites": [["Ba", "1a", 0, 0, 0], ["Ca", "1b", 0, 0, 0.5], ["Au", "2h", 0.5, 0.5, 0.2934]], "relaxed_in": "r²SCAN", "starting_structure": "a calculated one from the Alexandria database"}, "ground_state": {"method": "r²SCAN", "program": "dft", "energy_above_hull_meV_per_atom": 45, "magnetic_order": "none"}, "notes_on_the_results": {"notes": ["The plasma frequency is 4.69 eV in the ab plane and 4.83 along c, with a root mean square of 4.74. On their own k-mesh, these sums have 0.65 states per eV and atom at the Fermi level.", "The resistivity times λ is 14.0 × 10⁻¹⁶ Ω m² in the ab plane and 14.3 along c, with a harmonic mean of 14.1."]}, "run_times": {"this_property": ["r²SCAN single point with band energies, 5 runs (4 atoms, 400 k-points): from 11 s (bands at 75 k-points) to 19 s (bands at 320 k-points) on 4 vCPUs, summing to 71 s.", "BoltzTraP2, band interpolation and Boltzmann transport, 3 runs (4 atoms, 5 bands): from 8 s (75 irreducible k-points) to 12 s (450 irreducible k-points) on 4 vCPUs (AMD EPYC), summing to 31 s.", "Together these used 6.8 vCPU-minutes."]}}